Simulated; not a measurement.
{"material": "amorphous SiO₂/largely crystalline HfO₂ with an oxide layer of 75% Ta and 25% Zr", "family": "dipole layers between amorphous silica and largely crystalline hafnia", "design": {"dopant": "Zr", "codopant": "Ta", "share": 75}, "added_cations_1e14_per_cm2": {"Ta": 5.44, "Zr": 1.81}, "method": "Learned potentials made this structure. NEP89 quenched the two films, and PET-MAD relaxed them, and then, with every mass set to 25 u, melted the middle of the stack at 5000 K, held it at 3200 K for 4.5 ps, cooled it to 1400 K in 9 ps and then to 100 K, and relaxed it. r²SCAN at 500 eV (PAW, Γ point, dipole correction) then relaxed it for up to 12 steps, towards 0.12 eV/Å. Atoms tagged 0 stayed where the potentials put them, and those tagged 2 moved as one body. The undoped stacks' and crystalline oxides' values were calculated beforehand in the DFT code, with the same PAW files. A threshold shift is the vacuum step of a blank, which is the same stack with a layer of HfO₂, less this stack's.", "check_against_measurements": "This method missed its check: for six elements, differences between mean shifts were 0.32 V off, where 0.25 was allowed and predicting no change gives 0.44. That supports a large change's direction, and not its size. The other quantities are unchecked. No measured shift was compared for Zr.", "limits": "There is no silicon channel, gate metal or fixed charge, and the layer was put at the interface by hand. The potentials have no explicit long-range electrostatics. PET-MAD's energies favour large dipoles more than r²SCAN's do, so it probably exaggerates differences between layers. The slab's free faces can set its gap. The melt's height is fixed by an assumed volume for each oxide, which the added thickness mostly repeats.", "note": "This is one small glass. Its step scatters from glass to glass by 0.6 to 1.2 V, depending on the layer, so only the mean of many is a prediction. A state's shares are as the DFT code divides it among the atoms, and another division would give other shares.", "zero_of_the_shifts": "The blank only adds HfO₂ to HfO₂, which should shift nothing, yet its vacuum step lies 0.26 ± 0.05 V from that of the stack with no layer, for an unknown cause. So the zero of these shifts is unsure by about that much, and those from the blank were mostly more negative than the measured ones. This layer's mean shift is negative from the blank and positive from the stack with no layer, so the calculation doesn't show which way it moves a threshold.", "threshold_shift_of_all_cells_V": {"mean": -0.092, "standard_error": 0.071, "cells": 126, "mean_from_the_stack_with_no_layer": 0.18}, "r2SCAN": {"vacuum_step_hafnia_less_silica_eV": -0.898, "slab_gap_eV": 3.173, "highest_filled_state_shares": {"Si": 0.0, "O": 0.96, "Hf": 0.04, "Ta": 0.0, "Zr": 0.0}, "lowest_empty_state_shares": {"Si": 0.01, "O": 0.35, "Hf": 0.06, "Ta": 0.56, "Zr": 0.02}, "threshold_shift_V": -0.881, "largest_force_left_eV_per_angstrom": 0.079, "dopants": {"Ta": {"effective_coordination_number": 5.07, "oxygen_bond_angstrom": 1.937, "share_of_its_oxygens_on_Si": 0.31, "share_of_its_oxygens_on_Hf": 0.46}, "Zr": {"effective_coordination_number": 5.37, "oxygen_bond_angstrom": 2.09, "share_of_its_oxygens_on_Si": 0.17, "share_of_its_oxygens_on_Hf": 0.5}}, "Si_O_Si_bridges": 43, "oxygens_on_one_Si": 10, "O_O_bonds": 0}, "structure_from_the_learned_potentials": {"cell_angstrom": [10.5, 10.5, 30.0], "elements": "Si O O Si O O O O O O O O O O Si O O O O Si O Si O Si O O O Si O O Si O Si Si O O O O O Si O O Si Si Si Si Si O O O O O O Si Si O O O Si Si Si Si O O O O O O Si Si O O O O O Hf O O Hf Hf O O O Hf Hf O Hf O Hf O O Hf O O O O O O O O O O Hf Hf O Hf O Hf Hf Hf O O Hf O O O O O O O O Hf O O O O O O Hf O O Hf O Hf Hf O Hf O Hf Hf Hf O O O O O O O O Ta Ta O O O Zr O O O O Ta O Ta O O Ta O Zr O O O Ta", "tags": "011000001100101101111111010100100110011011101011111001101100001100000110122221121212221222111222221221211121111121112211121121211222111122212122111111111111111111111111111", "positions_angstrom": [[5.218, 5.362, 8.233], [1.508, 5.88, 11.429], [8.427, 3.776, 9.732], [4.324, 3.213, 6.345], [1.137, 1.319, 6.16], [6.629, 0.207, 6.363], [0.399, 10.289, 8.314], [4.559, 6.758, 7.674], [0.501, 4.446, 9.624], [1.985, 1.422, 12.842], [2.836, 3.386, 5.703], [2.194, 7.564, 6.89], [0.867, 8.141, 10.137], [7.838, 1.337, 8.48], [1.034, 2.964, 9.431], [9.532, 6.268, 10.443], [4.456, 1.588, 6.473], [9.247, 9.516, 10.164], [6.489, 7.03, 11.617], [5.243, 1.527, 14.313], [5.323, 5.526, 9.785], [4.317, 9.884, 9.712], [3.34, 0.187, 10.772], [6.503, 4.279, 13.402], [0.028, 6.51, 5.742], [6.015, 2.865, 13.924], [10.154, 7.907, 7.895], [0.355, 6.989, 11.175], [5.563, 3.87, 5.468], [4.366, 4.037, 7.767], [1.701, 2.908, 12.287], [4.326, 9.26, 6.522], [7.028, 4.199, 6.17], [9.516, 4.987, 9.395], [4.675, 9.946, 16.488], [3.38, 8.829, 8.886], [7.637, 2.713, 6.378], [7.523, 9.469, 12.102], [4.456, 0.843, 13.068], [1.472, 2.885, 6.439], [3.998, 6.284, 11.964], [9.724, 10.458, 12.82], [6.186, 8.584, 11.981], [0.607, 7.782, 6.572], [2.641, 5.645, 12.545], [0.201, 0.11, 6.693], [8.749, 10.32, 11.498], [6.382, 0.506, 14.746], [2.716, 4.052, 12.852], [6.053, 5.402, 14.481], [2.497, 9.44, 13.071], [1.792, 2.91, 8.031], [9.182, 0.542, 6.382], [5.417, 5.861, 11.329], [8.651, 2.136, 9.655], [9.522, 5.233, 7.792], [5.837, 4.462, 11.969], [1.976, 2.723, 10.703], [10.381, 8.952, 9.128], [7.81, 1.194, 6.878], [5.103, 0.162, 6.915], [3.623, 8.076, 7.461], [10.248, 1.984, 9.428], [8.311, 1.329, 11.035], [5.194, 0.178, 8.522], [0.514, 9.245, 5.858], [6.644, 5.122, 7.465], [0.252, 3.848, 5.966], [9.777, 5.136, 6.204], [3.092, 0.326, 12.386], [0.248, 7.689, 12.649], [8.309, 4.967, 5.483], [7.031, 1.53, 20.532], [5.447, 8.397, 22.707], [5.448, 5.678, 22.522], [1.95, 6.932, 24.104], [1.949, 5.679, 22.522], [7.355, 6.902, 20.453], [9.249, 8.128, 16.985], [5.445, 1.677, 24.096], [2.399, 0.412, 17.89], [3.695, 0.384, 24.46], [0.42, 2.998, 18.065], [7.196, 9.515, 22.993], [0.197, 4.27, 23.01], [1.944, 3.152, 22.714], [2.113, 10.123, 20.207], [7.194, 2.824, 24.53], [8.944, 1.677, 24.098], [8.947, 3.155, 22.717], [4.226, 1.877, 15.558], [3.999, 4.838, 18.723], [8.317, 9.916, 16.003], [7.196, 8.079, 24.526], [1.94, 0.428, 22.509], [8.951, 5.683, 22.529], [8.944, 0.43, 22.509], [1.949, 8.399, 22.706], [8.308, 8.849, 18.672], [0.194, 2.824, 24.532], [5.445, 0.426, 22.508], [3.29, 6.449, 17.572], [3.697, 4.267, 23.003], [1.752, 3.022, 19.911], [8.506, 3.911, 18.725], [5.477, 7.99, 20.502], [3.698, 8.081, 24.525], [1.377, 6.848, 18.621], [5.07, 2.266, 20.599], [8.788, 2.704, 20.324], [0.134, 9.333, 17.782], [2.563, 8.399, 15.795], [5.448, 6.931, 24.105], [7.474, 4.118, 20.953], [3.817, 9.229, 20.939], [3.265, 1.384, 20.327], [7.194, 0.382, 24.465], [3.7, 5.636, 24.477], [5.458, 8.883, 18.74], [3.324, 2.97, 18.029], [0.789, 1.169, 19.82], [3.698, 9.515, 22.989], [8.259, 4.518, 15.802], [0.087, 3.584, 20.862], [7.198, 5.636, 24.483], [8.106, 4.438, 13.171], [8.948, 8.402, 22.715], [0.262, 9.269, 20.848], [9.034, 8.096, 20.456], [5.447, 3.151, 22.711], [0.205, 5.636, 24.486], [1.944, 1.677, 24.097], [5.006, 6.225, 19.768], [0.172, 0.859, 17.893], [7.001, 5.246, 19.326], [0.175, 6.516, 17.044], [0.199, 9.517, 22.991], [0.192, 0.382, 24.466], [8.95, 6.934, 24.111], [7.081, 10.499, 19.161], [7.196, 4.269, 23.008], [1.932, 5.029, 19.172], [3.695, 2.825, 24.526], [0.202, 8.08, 24.524], [0.325, 0.902, 15.81], [8.788, 1.905, 14.505], [2.266, 6.472, 13.9], [5.559, 8.61, 13.475], [5.333, 9.144, 10.729], [9.458, 3.582, 14.183], [3.836, 8.307, 17.226], [10.234, 6.774, 19.717], [0.195, 4.074, 15.474], [7.759, 7.571, 15.511], [9.804, 4.587, 17.249], [8.783, 1.093, 18.723], [5.622, 3.66, 19.323], [10.434, 8.781, 15.032], [0.184, 3.306, 12.747], [1.523, 8.201, 14.1], [2.556, 8.513, 18.821], [3.942, 1.301, 17.348], [3.588, 3.856, 20.745], [5.366, 7.482, 16.304], [6.836, 5.942, 16.13], [5.774, 5.148, 17.456], [6.264, 9.101, 15.247], [5.392, 1.101, 18.57], [7.132, 9.383, 20.865], [8.139, 6.271, 17.694], [9.557, 0.124, 14.759]]}, "structure_after_r2SCAN": {"cell_angstrom": [10.5, 10.5, 30.0], "elements": "Si O O Si O O O O O O O O O O Si O O O O Si O Si O Si O O O Si O O Si O Si Si O O O O O Si O O Si Si Si Si Si O O O O O O Si Si O O O Si Si Si Si O O O O O O Si Si O O O O O Hf O O Hf Hf O O O Hf Hf O Hf O Hf O O Hf O O O O O O O O O O Hf Hf O Hf O Hf Hf Hf O O Hf O O O O O O O O Hf O O O O O O Hf O O Hf O Hf Hf O Hf O Hf Hf Hf O O O O O O O O Ta Ta O O O Zr O O O O Ta O Ta O O Ta O Zr O O O Ta", "tags": "011000001100101101111111010100100110011011101011111001101100001100000110122221121212221222111222221221211121111121112211121121211222111122212122111111111111111111111111111", "positions_angstrom": [[5.218, 5.362, 8.233], [1.754, 5.921, 11.269], [8.458, 3.762, 9.726], [4.324, 3.213, 6.345], [1.137, 1.319, 6.16], [6.629, 0.207, 6.363], [0.399, 10.289, 8.314], [4.559, 6.758, 7.674], [0.533, 4.375, 9.659], [2.216, 1.344, 12.859], [2.836, 3.386, 5.703], [2.194, 7.564, 6.89], [0.902, 8.184, 10.124], [7.838, 1.337, 8.48], [1.05, 2.891, 9.432], [9.655, 6.243, 10.422], [4.456, 1.588, 6.473], [9.197, 9.478, 10.1], [6.655, 6.942, 11.496], [5.513, 1.296, 14.161], [5.246, 5.529, 9.777], [4.367, 9.836, 9.692], [3.419, 0.119, 10.762], [6.737, 4.044, 13.184], [0.028, 6.51, 5.742], [6.254, 2.6, 13.632], [10.154, 7.907, 7.895], [0.499, 6.953, 11.118], [5.563, 3.87, 5.468], [4.366, 4.037, 7.767], [1.864, 2.776, 12.214], [4.326, 9.26, 6.522], [7.028, 4.199, 6.17], [9.568, 4.955, 9.394], [4.886, 9.693, 16.287], [3.38, 8.829, 8.886], [7.637, 2.713, 6.378], [7.55, 9.425, 12.069], [4.663, 0.58, 12.988], [1.472, 2.885, 6.439], [4.213, 6.182, 12.084], [9.808, 10.327, 12.712], [6.267, 8.474, 11.884], [0.607, 7.782, 6.572], [2.782, 5.558, 12.462], [0.201, 0.11, 6.693], [8.765, 10.277, 11.449], [6.662, 0.28, 14.597], [2.862, 3.958, 12.696], [6.281, 5.118, 14.31], [2.614, 9.306, 13.019], [1.792, 2.91, 8.031], [9.182, 0.542, 6.382], [5.559, 5.774, 11.305], [8.658, 2.121, 9.657], [9.522, 5.233, 7.792], [6.055, 4.336, 11.778], [2.054, 2.559, 10.627], [10.381, 8.952, 9.128], [7.81, 1.194, 6.878], [5.103, 0.162, 6.915], [3.623, 8.076, 7.461], [10.249, 1.94, 9.426], [8.32, 1.297, 11.031], [5.194, 0.178, 8.522], [0.514, 9.245, 5.858], [6.644, 5.122, 7.465], [0.252, 3.848, 5.966], [9.777, 5.136, 6.204], [3.233, 0.186, 12.375], [0.375, 7.565, 12.608], [8.309, 4.967, 5.483], [7.275, 1.198, 20.312], [5.676, 7.996, 22.466], [5.678, 5.277, 22.282], [2.18, 6.532, 23.864], [2.179, 5.278, 22.282], [7.565, 6.557, 20.226], [9.467, 7.843, 16.797], [5.674, 1.276, 23.855], [2.614, 0.128, 17.644], [3.925, -0.017, 24.22], [0.648, 2.678, 17.911], [7.426, 9.114, 22.752], [0.427, 3.869, 22.77], [2.174, 2.751, 22.473], [2.343, 9.809, 20.056], [7.423, 2.423, 24.289], [9.173, 1.276, 23.858], [9.176, 2.754, 22.477], [4.54, 1.689, 15.421], [4.21, 4.546, 18.471], [8.466, 9.688, 15.956], [7.425, 7.678, 24.286], [2.17, 0.028, 22.269], [9.18, 5.282, 22.288], [9.173, 0.029, 22.269], [2.178, 7.998, 22.466], [8.527, 8.538, 18.476], [0.424, 2.423, 24.291], [5.675, 0.025, 22.268], [3.5, 6.185, 17.34], [3.926, 3.866, 22.762], [1.998, 2.719, 19.705], [8.721, 3.592, 18.478], [5.705, 7.643, 20.29], [3.928, 7.68, 24.284], [1.599, 6.587, 18.383], [5.32, 1.956, 20.349], [9.038, 2.378, 20.072], [0.378, 9.01, 17.632], [2.753, 8.211, 15.691], [5.677, 6.53, 23.865], [7.674, 3.75, 20.704], [4.054, 8.874, 20.714], [3.522, 1.052, 20.112], [7.423, -0.018, 24.225], [3.93, 5.235, 24.237], [5.623, 8.537, 18.502], [3.518, 2.662, 17.86], [1.04, 0.85, 19.639], [3.927, 9.114, 22.748], [8.53, 4.319, 15.608], [0.309, 3.277, 20.632], [7.427, 5.235, 24.242], [8.33, 4.208, 12.974], [9.177, 8.001, 22.474], [0.493, 8.888, 20.614], [9.252, 7.74, 20.23], [5.677, 2.75, 22.47], [0.434, 5.236, 24.245], [2.173, 1.276, 23.856], [5.203, 5.897, 19.561], [0.433, 0.534, 17.707], [7.22, 4.905, 19.095], [0.421, 6.254, 16.792], [0.428, 9.116, 22.75], [0.422, -0.019, 24.225], [9.179, 6.533, 23.87], [7.334, 10.199, 18.942], [7.426, 3.868, 22.767], [2.142, 4.753, 18.934], [3.924, 2.424, 24.286], [0.431, 7.679, 24.284], [0.494, 0.635, 15.637], [8.942, 1.719, 14.443], [2.327, 6.278, 13.847], [5.642, 8.418, 13.376], [5.402, 9.028, 10.639], [9.629, 3.38, 14.096], [4.098, 8.034, 17.102], [10.392, 6.423, 19.391], [0.45, 3.745, 15.367], [7.976, 7.34, 15.3], [10.086, 4.313, 17.097], [9.043, 0.777, 18.546], [5.832, 3.34, 19.043], [10.558, 8.579, 14.941], [0.345, 3.146, 12.636], [1.682, 8.04, 14.063], [2.794, 8.222, 18.641], [4.177, 1.01, 17.16], [3.826, 3.536, 20.515], [5.597, 7.216, 16.111], [7.046, 5.718, 15.938], [5.982, 4.878, 17.233], [6.474, 8.871, 15.095], [5.622, 0.771, 18.379], [7.348, 9.035, 20.622], [8.346, 5.999, 17.486], [9.641, -0.082, 14.654]]}, "run_times": ["melt and quench of 2 cells with the learned potential PET-MAD, 64 runs (171 atoms): 2,105 to 7,622 s each on 4 vCPUs (AMD EPYC, Intel Xeon).", "r²SCAN relaxation, 127 runs (171 atoms): 131 to 678 s each on 16 vCPUs (AMD EPYC, Intel Xeon).", "HSE06 single point, 4 runs (171 atoms): 549 to 724 s each on 16 vCPUs (AMD EPYC)."]}